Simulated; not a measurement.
{"formula": "Rb2NaAlH6", "space_group": "Fm-3m", "property": "electric field gradients and quadrupole couplings", "method": {"name": "r²SCAN", "program": "dft", "known_error": "In our tests on 74 crystals, 83 quadrupole couplings of various elements lay typically 10% from the measured ones, and within 25% four times in five, though small ones can be far off."}, "notes": ["The gradients are for atoms at rest. Vzz is the tensor's principal value of largest size. A coupling is the size of eQVzz/h, for the isotope's tabulated quadrupole moment Q (Stone, IAEA, INDC(NDS)-0833, 2021).", "Our tests had no ²H.", "The remaining notes are on the crystal's structure and ground state.", "The gap in r²SCAN is typically 20 to 30% too narrow, by our tests."], "values": {"sites": {"Rb": {"Vzz_1e21_V_per_m2": 0.0}, "Na": {"Vzz_1e21_V_per_m2": 0.0}, "Al": {"Vzz_1e21_V_per_m2": 0.0}, "H": {"Vzz_1e21_V_per_m2": 0.59, "asymmetry": 0.0, "Vzz_axis": "along ⟨100⟩ (towards a neighbouring Al)", "isotope": "2H", "quadrupole_coupling_size_MHz": 0.041, "highest_NQR_line_MHz": 0.03}}}, "structure": {"cell": {"a": 8.274}, "sites": [["Rb", "8c", 0.25, 0.25, 0.25], ["Na", "4a", 0, 0, 0], ["Al", "4b", 0.5, 0.5, 0.5], ["H", "24e", 0.2851, 0, 0]], "relaxed_in": "r²SCAN", "starting_structure": "a calculated one from the Alexandria database"}, "ground_state": {"method": "r²SCAN", "program": "dft", "energy_above_hull_meV_per_atom": 0, "magnetic_order": "none"}, "notes_on_the_results": {"notes": ["Among the atoms of H, Vzz lies along 3 different directions."]}, "run_times": {"this_property": ["r²SCAN single point with electric field gradients (10 atoms, 7×7×7 k-mesh): 5 s on 4 vCPUs (Intel Xeon)."]}}